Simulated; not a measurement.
{"formula": "Y(HSO4)3·H2O", "space_group": "P-1", "property": "relaxed structure and formation energy", "method": {"name": "r²SCAN", "program": "dft", "known_error": "On oxides and halides in our tests, it missed measured formation enthalpies by 0.07 eV per atom and volumes by 1% on average. Its competing phases and elements may have used any of our builds. Put on one zero, their energies agreed within 0.13 meV per atom in nine of ten, but about one magnetic run in fifty ended in another state."}, "notes": ["The hull is built from a list of measured and predicted phases of these elements, in the same method. Most of those were relaxed by a learned potential and then loosely by DFT, which in a few left the potential's cell as it was.", "In our tests the cohesive energies of 22 transition metals missed by 0.4 eV per atom on average, and a compound carries its elements' errors in proportion.", "The formation energy leaves out zero-point energy, which matters with so much hydrogen.", "A label such as H1 counts that element's sites, in the structure's order.", "Our list of phases has no other structure of this formula, so none was compared.", "The gap in r²SCAN is typically 20 to 30% too narrow, by our tests."], "values": {"formation_energy_eV_per_atom": -1.63, "energy_above_hull_meV_per_atom": 0, "cohesive_energy_eV_per_atom": 4.43, "band_gap_eV": 6.45, "gap_is_direct": false, "least_direct_gap_eV": 6.51, "density_g_per_cm3": 2.68, "volume_Å3_per_atom": 11.19, "magnetic_order": "none", "dimensions_of_bonding": 3, "is_polar": false, "nearest_neighbours_Å": {"H–O": 0.97, "S–O": 1.45, "Y–O": 2.3}, "neighbours": {"Y": "8 O at 2.30 to 2.38 Å [YO₈ square antiprism]", "H1, H4 and H5": "1 O at 1.00 to 1.01 Å, facing 1 O at 1.58 to 1.68 Å (O–H···O 168 to 175°)", "H2": "1 O at 0.97 Å, facing 1 O at 1.95 Å (O–H···O 173°)", "H3": "1 O at 0.97 Å, facing 1 O at 2.05 Å (O–H···O 148°)", "S1, S2 and S3": "4 O at 1.45 to 1.57 Å", "O1, O2, O4, O6, O7, O8 and O13": "1 S at 1.45 to 1.46 Å and 1 Y at 2.30 to 2.38 Å", "O3 and O11": "1 S at 1.47 Å", "O5, O10 and O12": "1 H at 1.00 to 1.01 Å and 1 S at 1.55 to 1.57 Å", "O9": "2 H at 0.97 Å (107° apart) and 1 Y at 2.35 Å"}, "lowest_mixture_of_other_formulas": [{"formula": "Y(HSO4)(SO4)", "space_group": "P2_1/c", "share_of_atoms": 0.545, "formation_energy_eV_per_atom": -2.003, "structure_is_by_analogy": true}, {"formula": "(H3O)HSO4", "space_group": "P2_1/c", "share_of_atoms": 0.455, "formation_energy_eV_per_atom": -1.178, "structure_is_from": "the Materials Project"}], "energy_above_that_mixture_meV_per_atom": -2}, "structure": {"cell": {"a": 6.814, "b": 7.943, "c": 9.605, "alpha": 81.01, "beta": 77.44, "gamma": 77.7}, "sites": [["Y", "2i", 0.1342, 0.1831, 0.1959], ["H", "2i", 0.0575, 0.2602, 0.6933], ["H", "2i", 0.2127, 0.4388, 0.3638], ["H", "2i", 0.4047, 0.2917, 0.3695], ["H", "2i", 0.428, 0.6346, 0.1168], ["H", "2i", 0.5023, 0.6435, 0.3939], ["S", "2i", 0.1969, 0.3848, 0.8175], ["S", "2i", 0.2148, 0.7983, 0.4525], ["S", "2i", 0.305, 0.8307, 0.9623], ["O", "2i", 0.0534, 0.5336, 0.7681], ["O", "2i", 0.1063, 0.8557, 0.5889], ["O", "2i", 0.1172, 0.6806, 0.3988], ["O", "2i", 0.1574, 0.3388, 0.9717], ["O", "2i", 0.175, 0.2294, 0.7461], ["O", "2i", 0.1874, 0.8134, 0.8579], ["O", "2i", 0.1947, 0.9573, 0.06], ["O", "2i", 0.2673, 0.9399, 0.3441], ["O", "2i", 0.2751, 0.3233, 0.3378], ["O", "2i", 0.3275, 0.6489, 0.0526], ["O", "2i", 0.4113, 0.4051, 0.7663], ["O", "2i", 0.422, 0.6879, 0.4863], ["O", "2i", 0.4912, 0.1376, 0.1041]], "relaxed_in": "r²SCAN", "before_relaxation": {"source": "a calculated one from the Materials Project", "space_group": "P-1", "cell": {"a": 6.869, "b": 8.119, "c": 9.743, "alpha": 79.85, "beta": 77.58, "gamma": 77.58}, "sites": [["Y", "2i", 0.1341, 0.1766, 0.1934], ["H", "2i", 0.0716, 0.2758, 0.6811], ["H", "2i", 0.1993, 0.4205, 0.3644], ["H", "2i", 0.4071, 0.2893, 0.3638], ["H", "2i", 0.4224, 0.6345, 0.1178], ["H", "2i", 0.4916, 0.6371, 0.3957], ["S", "2i", 0.1995, 0.3894, 0.8188], ["S", "2i", 0.2052, 0.7917, 0.4549], ["S", "2i", 0.3065, 0.8351, 0.9594], ["O", "2i", 0.054, 0.5382, 0.7736], ["O", "2i", 0.1045, 0.8518, 0.5886], ["O", "2i", 0.1056, 0.671, 0.4104], ["O", "2i", 0.1624, 0.335, 0.9713], ["O", "2i", 0.1761, 0.2395, 0.7458], ["O", "2i", 0.185, 0.823, 0.8569], ["O", "2i", 0.2025, 0.9587, 0.0558], ["O", "2i", 0.2529, 0.9293, 0.3411], ["O", "2i", 0.2751, 0.3122, 0.3344], ["O", "2i", 0.3261, 0.6529, 0.0492], ["O", "2i", 0.4133, 0.4115, 0.7678], ["O", "2i", 0.4169, 0.6852, 0.486], ["O", "2i", 0.4908, 0.1349, 0.11]]}}, "notes_on_the_results": {"notes": ["DFT reaches this structure both by itself and after a learned potential has taken the relaxation's first steps. No distortion of lower symmetry was looked for, except any that an order of spins or orbitals brings, so the crystal may be unstable against one.", "Through its 8 O, Y shares corners with 7 S. Through their 4 O, S1 and S2 each share corners with 2 Y. Through its 4 O, S3 shares corners with 3 Y.", "The formation energy is relative to hcp Y (ferromagnetic in r²SCAN, unlike the real metal; the moments lower that metal by about 40 meV per Y atom), H₂ molecules, orthorhombic S₈ and O₂ molecules.", "The relaxed crystal is itself among the listed phases, one from the Materials Project, and the Materials Project or the COD lists a sample in its space group.", "No moments survive from a start with parallel spins.", "The band gap is indirect, from the zone-boundary point k = (0, 0.5, 0) to the zone-boundary point k = (0.5, 0, 0). The least direct gap lies at Γ. Here k is in the reciprocal axes of the conventional cell."]}, "run_times": {"relaxation_and_ground_state": ["The learned potential PET-MAD, first guess at the structure, which DFT may not use (44 atoms): 19 s on 4 vCPUs (Intel Xeon).", "r²SCAN single point, 3 runs (44 atoms): from 13 s (18 k-points, spin-polarised) to 36 s (90 k-points) on 16 vCPUs, summing to 63 s.", "r²SCAN relaxation, 2 runs (44 atoms): 17 s (12 k-points, 11 steps) and 21 s (24 k-points, 7 steps) on 16 vCPUs (AMD EPYC).", "r²SCAN single point with band energies, 3 runs (44 atoms, 24 k-points): from 14 s (bands at 30 k-points) to 31 s (bands at 108 k-points) on 16 vCPUs (AMD EPYC), summing to 69 s.", "Together these used 47 vCPU-minutes."]}}